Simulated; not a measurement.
{"formula": "Sc4Pt3Zn", "space_group": "R-3m", "property": "surface energy and work function", "of": {"face": "(0 0 0 1)", "termination": "half a plane of Zn, with Sc at 1.00 Å beneath it as cut"}, "method": {"name": "r²SCAN on a slab", "program": "dft", "known_error": "In our r²SCAN tests, work functions were 0.2 eV too low on average and up to 0.7 (37 faces of 16 crystals), and five elements' mean surface energies within 21% of measurement; compounds' are untested."}, "notes": ["The surface stress is rough: in our test on one face of a metal, it went from 0.8 to 1.9 N/m with the mesh and the thickness.", "The cut leaves half of one plane on each side, and a face that ends in a whole plane can have very different values.", "The cut breaks 21.3 Sc–Zn (2.87 to 2.90 Å), 16.0 Pt–Zn (3.23 Å), 16.0 Sc–Sc (3.35 Å) and 10.7 Sc–Pt (2.79 Å) bonds per nm², for the two new faces together.", "The slab is bare and stoichiometric. A learned potential (PET-OMat) chose its cut and starting positions, from which r²SCAN relaxed it. A reconstruction may have been missed, and no other thickness was tried.", "The values leave out spin–orbit coupling."], "values": {"surface_energy_J_per_m2": 1.45, "work_function_eV": 3.29, "tensile_surface_stress_averaged_over_directions_N_per_m": 2.3, "outer_atoms_move_out_from_slab_middle_A": {"Zn": -0.23}}, "structure": {"cell": {"a": 4.652, "c": 22.886}, "sites": [["Sc", "6c", 0, 0, 0.123], ["Sc", "6c", 0, 0, 0.3732], ["Pt", "3a", 0, 0, 0], ["Pt", "6c", 0, 0, 0.2447], ["Zn", "3b", 0, 0, 0.5]], "relaxed_in": "r²SCAN", "starting_structure": "a calculated one from the Alexandria database", "slab": {"atoms": 32, "thickness_A": 15.3, "surface_cell": {"a": 4.65, "b": 8.06, "gamma": 90.0}}}, "ground_state": {"method": "r²SCAN", "program": "dft", "energy_above_hull_meV_per_atom": 8, "magnetic_order": "none"}, "notes_on_the_results": {"notes": ["Another cut of this face gives 1.36 J/m², as the mean of its two sides."]}, "run_times": {"this_property": ["The learned potential PET-OMat, first guess at the structure, which DFT may not use (8 atoms): 7 s on 4 vCPUs (Intel Xeon).", "The learned potential PET-OMat, screening and relaxations of candidate slabs, 3 runs (at most 112 atoms): from 41 s (1 face) to 2.4 min (15 faces) on 16 vCPUs, summing to 4.0 min.", "r²SCAN relaxation in a fixed cell, 5 runs (cell with vacuum): from 15 s (16 atoms, 64 k-points, 6 steps) to 95 s (48 atoms, 20 k-points, 5 steps) on 16 vCPUs, summing to 4.4 min.", "r²SCAN single point, 5 runs: from 44 s (16 atoms, 144 k-points, cell with vacuum) to 3.7 min (40 atoms, 49 k-points, cell with vacuum) on 4 vCPUs (Intel Xeon), summing to 9.9 min.", "r²SCAN single point, 5 runs: from 38 s (32 atoms, 84 k-points, cell with vacuum) to 2.4 min (16 atoms, 756 k-points) on 16 vCPUs, summing to 5.9 min.", "Together these used 4.5 vCPU-hours.", "These runs were for 5 cuts of its faces together."]}}